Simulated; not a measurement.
{"formula": "PmOCl", "space_group": "P4/nmm", "property": "refractive index and optical absorption", "method": {"name": "r²SCAN by independent particles, moved to HSE06's gap, without excitons, local fields, phonons or spin–orbit coupling", "program": "our DFT code", "known_error": "We have no test with 4f electrons held in the core, and in our tests on 54 other crystals with direct gaps over 1.2 eV, it missed the refractive index measured below the gap by 3% on average."}, "notes": ["The 4f electrons of Pm are held in the core, so every transition from or to them is missing, and the real crystal can absorb light below these onsets.", "The onsets share the error of HSE06's gap. In our tests on 19 crystals other than halides to which it gave over 6 eV, HSE06 missed the measured gap, mostly an edge of absorption, by 0.65 eV on average, and was usually too narrow.", "The remaining notes are on the crystal's structure and ground state.", "Pm is calculated as trivalent, with its 4f electrons held in the core, so their moment and levels are left out. Its PAW file is pslibrary's, regenerated with an added f projector that was set by agreement with VASP.", "The gap in r²SCAN is usually too narrow, but the 4f levels that are left out, above all Pr's and Tb's, can really lie inside a wide gap, and make the real one narrower still."], "caution": "The crystal's structure or ground state is in some doubt; see the notes after the results.", "values": {"refractive_index_at_long_wavelengths": 1.99, "electronic_permittivity": 3.95, "refractive_index_at_589_nm": 2.02, "refractive_index_at_589_nm_by_polarisation": {"across c": 2.03, "along c": 1.99}, "birefringence_at_long_wavelengths": 0.04, "birefringence_at_589_nm": 0.042, "abbe_number": 43, "onset_of_direct_absorption_at_1_per_μm_eV": 6.72, "onset_above_band_gap_eV": 0.59, "onset_of_direct_absorption_at_10_per_μm_eV": 6.97, "direct_absorption_at_589_nm_per_μm": 0, "efficiency_of_an_ideal_solar_cell_0.5_μm_thick_by_direct_absorption_percent": 0.0}, "structure": {"origin_choice": 2, "cell": {"a": 4.016, "c": 6.773}, "sites": [["Pm", "2c", 0.25, 0.25, 0.1729], ["O", "2a", 0.75, 0.25, 0], ["Cl", "2c", 0.25, 0.25, 0.6284]], "relaxed_in": "r²SCAN", "starting_structure": "a calculated one from the Open Quantum Materials Database"}, "ground_state": {"method": "r²SCAN", "program": "our DFT code", "energy_above_hull_meV_per_atom": 0, "magnetic_order_without_4f_moments": "none"}, "notes_on_the_results": {"notes": ["Every transition is moved up by 0.87 eV, which makes the least direct gap 6.13 eV, as in HSE06. That is also its band gap.", "The transition across r²SCAN's least direct gap, at Γ, is forbidden or nearly so: its Kane energy 2|p|²/m is under 0.01 eV. The first transition at that point whose mean Kane energy is 1 eV or more lies 1.36 eV higher.", "Direct absorption that is under 1 per μm, but can still matter in a thick piece, begins at the least direct gap of 6.13 eV.", "Some polarisation reaches 1 per μm at 6.69 eV, and at 6.92 eV all of them do, a spread of 0.23 eV. By axis, it is first reached at 6.69 eV across c and 6.92 eV along c.", "Up to 13 eV, the mean ε₂, smoothed by 0.1 eV, has a peak of 9.3 at 9.0 eV.", "The remaining notes are on the crystal's structure and ground state.", "Learned potentials relaxed some other structures of this formula and put them higher, and DFT didn't calculate them, so one may still be lower."]}, "run_times": {"this_property": ["Our DFT code, HSE06 single point with band energies (6 atoms, 75 k-points, bands at 7 k-points): 37 s on 16 vCPUs (Intel Xeon).", "Our DFT code, r²SCAN single point with independent-particle optics (6 atoms, 150 k-points, 75-point k-mesh for the optics, 57 bands, k·p interpolation between the k-points): 34 s on 4 vCPUs (Intel Xeon).", "Our DFT code, r²SCAN single point with independent-particle optics (6 atoms, 150 k-points, 1 k-point for the optics, 24 empty bands): 9 s on 4 vCPUs (Intel Xeon).", "Together these used 13 vCPU-minutes."]}}